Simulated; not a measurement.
{"formula": "C8H16CuIN2", "space_group": "C222_1", "property": "refractive index and optical absorption", "method": {"name": "r²SCAN+rVV10 by independent particles, moved to HSE06's gap, without excitons, local fields, phonons or spin–orbit coupling", "program": "dft", "known_error": "In our tests on three crystals of molecules or rare-gas atoms the refractive index was 6 to 9% too high, partly because their relaxed cells are denser than the measured ones."}, "notes": ["If p, d or f levels of I form a band edge, spin–orbit coupling mixes them, which can brighten a weak or forbidden transition, though not one that parity forbids, and can shrink the spread between polarisations.", "The onsets rest on HSE06's gap, which is too narrow in such crystals, and leave out excitons, which lower a real edge and so take back much of that error, or reverse it. In our two tests, that gap lay 0.3 and 0.4 eV above the measured edge of absorption.", "The remaining notes are on the crystal's structure and ground state.", "r²SCAN binds monovalent Cu in halides too weakly against divalent Cu and the metal, by 0.3 to 0.5 eV for each Cu atom in our tests against measurement. So it makes the real CuCl, CuBr and CuI unstable, and halides with less Cu too stable.", "r²SCAN+rVV10 puts Cu's and Ag's filled d levels too high, so such a compound's gap is typically 0.6 to 1.1 eV too narrow, and can close."], "structure": {"cell": {"a": 8.867, "b": 12.865, "c": 9.562}, "sites": [["N", "8c", 0.165, 0.0451, 0.1334], ["H", "8c", 0.0854, 0.347, 0.414], ["H", "8c", 0.0976, 0.4714, 0.6239], ["H", "8c", 0.0696, 0.1684, 0.9197], ["H", "8c", 0.0886, 0.1968, 0.1714], ["H", "8c", 0.1544, 0.0278, 0.2372], ["H", "8c", 0.2082, 0.3665, 0.2717], ["H", "8c", 0.2122, 0.3152, 0.6668], ["H", "8c", 0.2008, 0.269, 0.9491], ["Cu", "4a", -0.0069, 0, 0], ["C", "8c", 0.1973, 0.3763, 0.3849], ["C", "8c", 0.1985, 0.4919, 0.4208], ["C", "8c", 0.1821, 0.1856, 0.9626], ["C", "8c", 0.1821, 0.1588, 0.1175], ["I", "4a", 0.7213, 0, 0]], "relaxed_in": "r²SCAN+rVV10", "starting_structure": "a measured one from the Crystallography Open Database"}, "values": {"refractive_index_at_long_wavelengths": 1.68, "electronic_permittivity": 2.81, "refractive_index_at_589_nm": 1.7, "refractive_index_at_589_nm_by_polarisation": {"along a": 1.75, "along b": 1.68, "along c": 1.67}, "birefringence_at_long_wavelengths": 0.072, "birefringence_at_589_nm": 0.082, "abbe_number": 40, "onset_of_direct_absorption_at_1_per_μm_eV": 4.64, "onset_above_band_gap_eV": 0.34, "onset_of_direct_absorption_at_10_per_μm_eV": 5.66, "direct_absorption_at_589_nm_per_μm": 0, "efficiency_of_an_ideal_solar_cell_0.5_μm_thick_by_direct_absorption_percent": 0.0}, "ground_state": {"method": "r²SCAN+rVV10", "program": "dft", "energy_above_hull_meV_per_atom": 111, "magnetic_order": "none"}, "notes_on_the_results": {"notes": ["Every transition is moved up by 1.30 eV, which makes the least direct gap 4.32 eV, as in HSE06. The band gap in HSE06 is 4.29 eV, and without phonons nothing is absorbed between the two.", "The transition across r²SCAN+rVV10's least direct gap, at Γ, is weak: its Kane energy 2|p|²/m is 0.05 eV, as a mean over polarisations (0.00 along a, 0.00 along b and 0.14 along c). The first transition at that point whose mean Kane energy is 1 eV or more lies 2.43 eV higher.", "Direct absorption that is under 1 per μm, but can still matter in a thick piece, begins at the least direct gap of 4.32 eV.", "Some polarisation reaches 1 per μm at 4.62 eV, and at 4.79 eV all of them do, a spread of 0.17 eV. By axis, it is first reached at 4.62 eV along a, 4.64 eV along b and 4.79 eV along c.", "Up to 11 eV, the mean ε₂, smoothed by 0.1 eV, has peaks of 1.0 at 5.8 eV, 2.2 at 8.2 eV and 2.8 at 9.4 eV."]}, "run_times": {"this_property": ["HSE06 single point with band energies (56 atoms, 16 k-points, bands at 4 k-points): 81 s on 16 vCPUs (Intel Xeon).", "r²SCAN+rVV10 single point with independent-particle optics (56 atoms, 45 k-points, 228 bands, k·p interpolation between the k-points): 73 s on 16 vCPUs (Intel Xeon).", "r²SCAN+rVV10 single point with independent-particle optics (56 atoms, 45 k-points, 1 k-point for the optics, 78 empty bands): 34 s on 16 vCPUs (Intel Xeon).", "Together these used 50 vCPU-minutes."]}}